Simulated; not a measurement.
{"formula": "La2RuPt3As4", "space_group": "P-4m2", "property": "Mössbauer parameters", "of": {"nucleus": "99Ru"}, "method": {"name": "r²SCAN", "program": "dft", "known_error": "In our tests its isomer shifts missed 11 measured ones by 0.06 mm/s on average, of a range of 1.9."}, "notes": ["The parameters are for atoms at rest. Velocities are for the γ ray of 89.4 keV. The coupling is eQVzz, for the excited level's tabulated quadrupole moment Q of +231 mb (Stone, IAEA, INDC(NDS)-0833, 2021).", "The hyperfine field rests on the calculated magnetic order, leaves out its orbital and dipolar parts, which can be as large, and isn't given as a value. In our tests on two oxides, with parallel spins, it was 0.9 and 2.9 times the measured one.", "The isomer shift is against Ru metal, from the density at the nucleus by a straight line that is fitted to the measured shifts of 11 sites. Four of those are complex ions, which we calculated in salts of our own choice. We haven't compared this nucleus's calculated couplings with measured ones.", "Spin–orbit coupling is left out, which can move the gradients at and beside Pt. In our tests it moved some heavy elements' by next to nothing, and Bi's in Bi₂Se₃ by over half.", "The gradients are those of the magnetic state, whose order, uneven filling of the orbitals or slight distortion can give a site a gradient or an asymmetry that the structure's symmetry forbids.", "The gradient at Ru depends on how its open d shell is filled, which spin–orbit coupling, left out here, can change. In our tests on four salts of Fe with nearly degenerate d orbitals, the splittings were mostly 1.6 to 3 times too large.", "The remaining notes are on the crystal's structure and ground state.", "The magnetic orders were compared without spin–orbit coupling, which is strong on Ru, and can change which is lowest.", "r²SCAN can give a metal moments that are too large, or that the real one lacks, and can choose the wrong order."], "structure": {"cell": {"a": 4.389, "c": 10.086}, "sites": [["La", "2g", 0, 0.5, 0.2494], ["Ru", "1a", 0, 0, 0], ["Pt", "1b", 0.5, 0.5, 0], ["Pt", "2g", 0, 0.5, 0.6213], ["As", "1c", 0.5, 0.5, 0.5], ["As", "1d", 0, 0, 0.5], ["As", "2g", 0, 0.5, 0.8689]], "relaxed_in": "r²SCAN", "starting_structure": "a calculated one from the Alexandria database"}, "values": {"sites": {"Ru": {"isomer_shift_mm_per_s": -0.72, "quadrupole_coupling_mm_per_s": -0.46, "Vzz_1e21_V_per_m2": -5.92, "asymmetry": 0, "Vzz_axis": "along c", "contact_hyperfine_field_T": null}}}, "ground_state": {"method": "r²SCAN", "program": "dft", "energy_above_hull_meV_per_atom": 101, "magnetic_order": "antiferromagnetic"}, "notes_on_the_results": {"notes": ["At Ru the calculation gives a contact hyperfine field of size 26.5 T.", "By Löwdin's projections, Ru's d orbitals hold 7.46 electrons, and dxy + dx²−y² − (dxz + dyz)/2 − dz² is −0.11, with z along the axis of Vzz. These counts move charge from anions to cations, so they compare only between sites with like neighbours, and to about 0.03 electron. A positive imbalance makes Vzz more positive, but uneven p orbitals, which aren't counted, often outweigh it."]}, "run_times": {"this_property": ["r²SCAN single point with electric field gradients, 2 runs (20 atoms, spin-polarised): 47 s (243 k-points) and 79 s (512 k-points) on 16 vCPUs (AMD EPYC).", "r²SCAN single point (20 atoms, 256 k-points, spin-polarised): 53 s on 16 vCPUs (AMD EPYC).", "Together these used 48 vCPU-minutes."]}}